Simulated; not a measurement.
{"formula": "Sc2Zn17", "space_group": "R-3m", "property": "Bader charges", "method": {"name": "r²SCAN, with Bader's analysis of the density", "program": "our DFT code", "known_error": "In our tests on over 100 crystals, our DFT code's and VASP's mean charges of an element differed by 0.01 e in the median, and by about 0.3 e at most, in perchlorates, where our DFT code's match a calculation with all the electrons."}, "notes": ["Sites are numbered by element in the order of the structure's list, and are given only where an element's atoms differ by 0.05 e or more.", "A Bader charge is not an oxidation state: in a salt it's usually smaller, and in an alloy it also counts how the atoms share the space.", "Our own script averages the atoms' charges, and gives any maximum of the density on a bond between two like atoms of a non-metal or metalloid to those atoms.", "Electrons between the atoms, as in an electride, count as an atom's unless the density has a maximum there."], "structure": {"cell": {"a": 8.725, "c": 12.877}, "sites": [["Sc", "6c", 0, 0, 0.332], ["Zn", "6c", 0, 0, 0.1007], ["Zn", "9d", 0.5, 0, 0.5], ["Zn", "18f", 0.302, 0, 0], ["Zn", "18h", 0.1615, 0.8385, 0.4855]], "relaxed_in": "r²SCAN", "starting_structure": "a calculated one from the Alexandria database"}, "values": {"mean_charges_e": {"Sc": 1.53, "Zn": -0.18}, "charges_of_unlike_sites_e": {"Zn1": -0.14, "Zn2": -0.15, "Zn3": -0.19, "Zn4": -0.2}, "mean_basin_volumes_Å3": {"Sc": 12.8, "Zn": 15.1}}, "ground_state": {"method": "r²SCAN", "program": "our DFT code", "energy_above_hull_meV_per_atom": 0, "magnetic_order": "none"}, "run_times": {"this_property": ["Our DFT code, r²SCAN single point with Bader charges (19 atoms, 400 k-points): 24 s on 16 vCPUs (AMD EPYC)."]}}